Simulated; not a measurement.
{"formula": "Na2Zn(SO4)2·4H2O", "space_group": "P2_1/c", "property": "electric field gradients and quadrupole couplings", "method": {"name": "r²SCAN", "program": "dft", "known_error": "In our tests on 74 crystals, 83 quadrupole couplings of various elements lay typically 10% from the measured ones, and within 25% four times in five, though small ones can be far off."}, "notes": ["The gradients are for atoms at rest. Vzz is the tensor's principal value of largest size. A coupling is the size of eQVzz/h, for the isotope's tabulated quadrupole moment Q (Stone, IAEA, INDC(NDS)-0833, 2021). A site's number counts its element's sites in the structure's order.", "Our tests had no ²H. Where water or a CH₃, NH₃ or NH₄ group turns, a measured coupling is an average, and can be far smaller.", "The remaining notes are on the crystal's structure and ground state.", "The gap in r²SCAN is typically 20 to 30% too narrow, by our tests."], "caution": "Some of these results are doubtful; see the notes after them.", "structure": {"cell": {"a": 5.468, "b": 8.221, "c": 11.028, "beta": 99.56}, "sites": [["Na", "4e", 0.1214, 0.0728, 0.3639], ["Zn", "2a", 0, 0, 0], ["H", "4e", 0.2205, 0.6375, 0.3421], ["H", "4e", 0.2372, 0.7231, 0.0125], ["H", "4e", 0.233, 0.0531, 0.8189], ["H", "4e", 0.3253, 0.6969, 0.6378], ["S", "4e", 0.3791, 0.213, 0.6369], ["O", "4e", 0.1226, 0.5364, 0.3349], ["O", "4e", 0.1755, 0.7155, 0.5773], ["O", "4e", 0.2145, 0.0839, 0.5795], ["O", "4e", 0.3224, 0.1297, 0.0729], ["O", "4e", 0.3569, 0.2291, 0.7695], ["O", "4e", 0.3563, 0.673, 0.8692]], "relaxed_in": "r²SCAN", "starting_structure": "a measured one from the Crystallography Open Database"}, "values": {"sites": {"Na": {"Vzz_1e21_V_per_m2": -0.61, "asymmetry": 0.2, "Vzz_axis": "at 14° to its shortest bond (to O)", "isotope": "23Na", "quadrupole_coupling_size_MHz": 1.53, "highest_NQR_line_MHz": 0.77}, "Zn": {"Vzz_1e21_V_per_m2": -2.64, "asymmetry": 0.37, "isotope": "67Zn", "quadrupole_coupling_size_MHz": 7.78, "highest_NQR_line_MHz": 2.28}, "H1": {"Vzz_1e21_V_per_m2": 3.21, "asymmetry": 0.11, "isotope": "2H", "quadrupole_coupling_size_MHz": 0.222, "highest_NQR_line_MHz": 0.172}, "H2": {"Vzz_1e21_V_per_m2": 3.5, "asymmetry": 0.12, "isotope": "2H", "quadrupole_coupling_size_MHz": 0.242, "highest_NQR_line_MHz": 0.189}, "H3": {"Vzz_1e21_V_per_m2": 3.16, "asymmetry": 0.1, "isotope": "2H", "quadrupole_coupling_size_MHz": 0.219, "highest_NQR_line_MHz": 0.169}, "H4": {"Vzz_1e21_V_per_m2": 3.56, "asymmetry": 0.11, "isotope": "2H", "quadrupole_coupling_size_MHz": 0.246, "highest_NQR_line_MHz": 0.191}, "S": {"Vzz_1e21_V_per_m2": -1.03, "asymmetry": 0.43, "isotope": "33S", "quadrupole_coupling_size_MHz": 1.73, "highest_NQR_line_MHz": 0.889}, "O1": {"Vzz_1e21_V_per_m2": -11.3, "asymmetry": 0.89, "isotope": "17O", "quadrupole_coupling_size_MHz": 7.01, "highest_NQR_line_MHz": 1.89}, "O2": {"Vzz_1e21_V_per_m2": -12.9, "asymmetry": 0.75, "isotope": "17O", "quadrupole_coupling_size_MHz": 7.96, "highest_NQR_line_MHz": 2.2}, "O3": {"Vzz_1e21_V_per_m2": 13.1, "asymmetry": 0.05, "isotope": "17O", "quadrupole_coupling_size_MHz": 8.12, "highest_NQR_line_MHz": 2.44}, "O4": {"Vzz_1e21_V_per_m2": 14.1, "asymmetry": 0.11, "isotope": "17O", "quadrupole_coupling_size_MHz": 8.7, "highest_NQR_line_MHz": 2.6}, "O5": {"Vzz_1e21_V_per_m2": 13.5, "asymmetry": 0.03, "isotope": "17O", "quadrupole_coupling_size_MHz": 8.36, "highest_NQR_line_MHz": 2.51}, "O6": {"Vzz_1e21_V_per_m2": 13.5, "asymmetry": 0.08, "isotope": "17O", "quadrupole_coupling_size_MHz": 8.35, "highest_NQR_line_MHz": 2.5}}}, "ground_state": {"method": "r²SCAN", "program": "dft", "energy_above_hull_meV_per_atom": 0, "magnetic_order": "none"}, "notes_on_the_results": {"notes": ["Where the asymmetry is near 1, Vzz's sign and axis say little."]}, "run_times": {"this_property": ["r²SCAN single point with electric field gradients (50 atoms, 90 k-points): 16 s on 16 vCPUs (AMD EPYC)."]}}